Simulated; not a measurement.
{"formula": "Ca2FeAsO6", "space_group": "P4mm", "property": "lattice thermal conductivity", "of": {"temperature_K": 300}, "method": {"name": "harmonic phonons by finite displacements in r²SCAN+U", "program": "Our DFT code for the forces and phonopy 4.13 for the interpolation, with our own scripts for the force constants and sums", "known_error": "In our tests of r²SCAN, 11 of 136 crystals with a measured structure had an imaginary mode, and in 7 crystals whose lowest mode was at 20i to 73i cm⁻¹, VASP's lay within 9 cm⁻¹ of it."}, "notes": ["The remaining notes are on the crystal's structure and ground state.", "In our tests on oxides, the gap in r²SCAN with a U missed measured ones by 0.5 eV on average, and was about as often too wide as too narrow.", "r²SCAN+U can choose the wrong magnetic order, or give one to a crystal that really has none."], "structure": {"cell": {"a": 5.131, "c": 4.551}, "sites": [["Ca", "2c", 0.5, 0, 0], ["Fe", "1a", 0, 0, 0.4586], ["As", "1b", 0.5, 0.5, 0.4426], ["O", "1a", 0, 0, 0.862], ["O", "1b", 0.5, 0.5, 0.8179], ["O", "4d", 0.2627, 0.2627, 0.3371]], "relaxed_in": "r²SCAN+U (U = 2.5 eV on Fe)", "starting_structure": "a calculated one from the Alexandria database"}, "values": {"conductivity_W_per_m_K": null}, "ground_state": {"method": "r²SCAN+U", "program": "our DFT code", "energy_above_hull_meV_per_atom": 126, "magnetic_order": "antiferromagnetic"}, "notes_on_the_results": {"notes": ["No conductivity was calculated, since the Boltzmann equation needs every phonon to be real.", "There are imaginary modes at 1 of the 6 wavevectors that were calculated. The lowest calculated mode is 19i cm⁻¹ at Z. It has 73% of its kinetic energy on O and 17% on Ca. O moves furthest. So the crystal would probably distort at 0 K, unless zero-point motion prevents it. Heat can make such a structure stable, which harmonic phonons can't show. The interpolation between the waves goes down to 42i cm⁻¹, which may be its own error."]}, "run_times": {"this_property": ["Our DFT code, r²SCAN+U single point (20 atoms, 4×4×4 k-mesh, spin-polarised): 30 s on 4 vCPUs (Intel Xeon).", "Our DFT code, r²SCAN+U single point, 51 runs (spin-polarised): from 10 s (20 atoms, 4×4×4 k-mesh) to 28 s (40 atoms, 32 k-points) on 16 vCPUs, summing to 16 min.", "Our DFT code, PBEsol+U single point, 2 runs (20 atoms, spin-polarised): 15 s (75 k-points) and 32 s (192 k-points) on 4 vCPUs (Intel Xeon).", "Our DFT code, PBEsol+U relaxation (20 atoms, 75 k-points, spin-polarised, 7 steps): 15 s on 16 vCPUs (AMD EPYC).", "Our DFT code, PBEsol+U single point with band energies, 2 runs (20 atoms, 192 k-points, spin-polarised): 13 s (bands at 17 k-points) and 16 s (bands at 34 k-points) on 16 vCPUs (AMD EPYC).", "Our DFT code, PBEsol+U single point with band energies (20 atoms, 192 k-points, bands at 7 k-points, spin-polarised): 39 s on 4 vCPUs (Intel Xeon).", "Our DFT code, PBEsol+U DFPT permittivity and Born charges with their ground state (20 atoms, 75 k-points, further k-points of its own for the field's response, spin-polarised): 26 s on 16 vCPUs (AMD EPYC).", "phonopy, phonon spectrum and thermal properties from given force constants (10 atoms): 2 s on 4 vCPUs (Intel Xeon).", "phonopy, phonon density of states from given force constants (10 atoms): 1 s on 4 vCPUs (Intel Xeon).", "Together these used 4.8 vCPU-hours."]}}